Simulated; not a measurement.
{"formula": "RaNiAtO6", "space_group": "C2", "property": "electric field gradients and quadrupole couplings", "method": {"name": "r²SCAN+U (U = 2.4 eV on Ni)", "program": "our DFT code", "known_error": "In our tests on 74 crystals, none a known magnet or with a U, 83 quadrupole couplings lay typically 10% from the measured ones, but small ones can be far off, and in four salts with nearly degenerate d orbitals Fe's Mössbauer splittings were mostly 1.6 to 3 times too large."}, "notes": ["The gradients are for atoms at rest. Vzz is the tensor's principal value of largest size. A coupling is the size of eQVzz/h, for the isotope's tabulated quadrupole moment Q (Stone, IAEA, INDC(NDS)-0833, 2021). A site's number counts its element's sites in the structure's order.", "Spin–orbit coupling is left out, which can move the gradients at and beside At. In our tests it moved some heavy elements' by next to nothing, and Bi's in Bi₂Se₃ by over half.", "The gradient at Ni is less sure than the known error says. In our repeats of gradients over 0.3 × 10²¹ V/m² that passed our other checks, our DFT code's and VASP's sizes differed by over a quarter at 17 of 48 sites of Ni and 12 of 44 of Ir, against 4% of all others.", "We haven't compared a gradient at Ra and At with measurement, so the known error doesn't cover it.", "The gradients are those of the magnetic state, whose order, uneven filling of the orbitals or slight distortion can give a site a gradient or an asymmetry that the structure's symmetry forbids. Where it makes a site's atoms differ, the largest is given. An NQR line leaves out the hyperfine field of that order, which would split it.", "The remaining notes are on the crystal's structure and ground state.", "Nearly all the compounds of At and Ra from which the hull is built are copies of like elements' compounds, so a missing competing phase is likelier than usual.", "Spin–orbit coupling, left out unless a result names it, is strong in At. In our r²SCAN tests it raised four astatides' formation energies by 0.2 eV per At atom, lowered KAtF₄'s by as much, and narrowed the astatides' gaps by up to 0.9 eV.", "In our tests on oxides, the gap in r²SCAN with a U missed measured ones by 0.5 eV on average, and was about as often too wide as too narrow.", "r²SCAN+U can choose the wrong magnetic order, or give one to a crystal that really has none."], "caution": "Some of these results are doubtful; see the notes after them.", "values": {"sites": {"Ra": {"Vzz_1e21_V_per_m2": -35.2, "asymmetry": 0.17}, "Ni": {"Vzz_1e21_V_per_m2": -5.32, "asymmetry": 0.28, "isotope": "61Ni", "quadrupole_coupling_size_MHz": 20.8, "highest_NQR_line_MHz": 10.6}, "At": {"Vzz_1e21_V_per_m2": 8.03, "asymmetry": 0.66}, "O1": {"Vzz_1e21_V_per_m2": -12.4, "asymmetry": 0.85, "Vzz_axis": "at 86° to its shortest bond (to Ni)", "isotope": "17O", "quadrupole_coupling_size_MHz": 7.66, "highest_NQR_line_MHz": 2.08}, "O2": {"Vzz_1e21_V_per_m2": 12.6, "asymmetry": 0.94, "Vzz_axis": "at 62° to its shortest bond (to Ni)", "isotope": "17O", "quadrupole_coupling_size_MHz": 7.77, "highest_NQR_line_MHz": 2.08}, "O3": {"Vzz_1e21_V_per_m2": 14.7, "asymmetry": 0.28, "Vzz_axis": "towards a neighbouring At", "isotope": "17O", "quadrupole_coupling_size_MHz": 9.1, "highest_NQR_line_MHz": 2.69}}}, "structure": {"cell": {"a": 5.35, "b": 8.942, "c": 6.034, "beta": 91.74}, "sites": [["Ra", "2a", 0, 0, 0], ["Ni", "2b", 0, 0.6759, 0.5], ["At", "2b", 0, 0.3401, 0.5], ["O", "4c", 0.1185, 0.5197, 0.6811], ["O", "4c", 0.1868, 0.8191, 0.6757], ["O", "4c", 0.1879, 0.2067, 0.7041]], "relaxed_in": "r²SCAN+U (U = 2.4 eV on Ni)", "starting_structure": "a guess, made by putting other elements into another crystal's structure, with its cell estimated from like compounds, by learned potentials and a fit to DFT's volumes"}, "ground_state": {"method": "r²SCAN+U", "program": "our DFT code", "energy_above_hull_meV_per_atom": 69, "magnetic_order": "ferromagnetic", "kind_of_order_is_decided_in_this_method": false}, "notes_on_the_results": {"notes": ["By Löwdin's projections, O1's p orbital along the axis of Vzz holds 1.87 electrons, and the two across it 1.54 each on average; O2's p orbital along the axis of Vzz holds 1.44 electrons, and the two across it 1.77 each on average; O3's p orbital along the axis of Vzz holds 1.39 electrons, and the two across it 1.80 each on average. These counts move charge from anions to cations, so they compare only between sites with like neighbours, and to about 0.03 electron. In our tests such counts followed large changes of a gradient, but not always those of about 10%.", "Where the asymmetry is near 1, Vzz's sign and axis say little.", "The remaining notes are on the crystal's structure and ground state.", "The crystal's relaxation began in space group P312 with 9 atoms in the primitive cell, and didn't keep that symmetry.", "The magnetic order is undecided, since the lowest states are too close to rank with confidence.", "The gap depends on the order: in r²SCAN+U and on the same k-points, another state, with opposed spins and no net moment, has a gap that is 0.10 eV wider.", "The electrons with a U may settle in several states, and this is the lowest that a search found in this cell."]}, "run_times": {"this_property": ["Our DFT code, r²SCAN+U single point with electric field gradients (9 atoms, 384 k-points, spin-polarised): 49 s on 16 vCPUs (Intel Xeon).", "Our DFT code, r²SCAN+U single point (9 atoms, 384 k-points, spin-polarised): 57 s on 16 vCPUs (Intel Xeon).", "Together these used 28 vCPU-minutes."]}}